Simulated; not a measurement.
{"formula": "C9H11CdCl2NO6", "space_group": "P-1", "property": "spin–orbit splittings at the band edges", "method": {"name": "r²SCAN with spin–orbit coupling", "program": "dft", "known_error": "In our tests on 11 semiconductors with no atom heavier than tellurium, r²SCAN's split-off energies were typically 5% under the measured ones (in Carrier and Wei, arXiv:cond-mat/0403409), while its gaps are usually too narrow, and its spin splittings have had only one test against measurement (Sakano et al., arXiv:1205.3005)."}, "notes": ["The bands, and so the gap, were made self-consistent with spin–orbit coupling, with no atom moved.", "The crystal has an inversion, which with time reversal keeps every level twofold, so no band's spins are split.", "Coordinates of k are in the reciprocal axes of the conventional cell.", "The remaining notes are on the crystal's structure and ground state.", "In a crystal of molecules, the gap in r²SCAN+rVV10 was typically 35 to 45% narrower than by G₀W₀ in our tests."], "structure": {"cell": {"a": 7.791, "b": 9.176, "c": 10.478, "alpha": 100.67, "beta": 102.99, "gamma": 113.54}, "sites": [["N", "2i", 0.0135, 0.3563, 0.2197], ["H", "2i", 0.002, 0.3144, 0.5353], ["H", "2i", 0.1085, 0.8907, 0.3137], ["H", "2i", 0.1505, 0.9926, 0.4896], ["H", "2i", 0.1878, 0.4861, 0.591], ["H", "2i", 0.1822, 0.2009, 0.9899], ["H", "2i", 0.2729, 0.7405, 0.1997], ["H", "2i", 0.3059, 0.2783, 0.8748], ["H", "2i", 0.3543, 0.9966, 0.4375], ["H", "2i", 0.3612, 0.4168, 0.0388], ["H", "2i", 0.3111, 0.315, 0.6427], ["H", "2i", 0.4771, 0.4186, 0.3655], ["Cd", "2i", 0.3088, 0.8433, 0.8323], ["C", "2i", 0.0537, 0.5009, 0.1933], ["C", "2i", 0.1011, 0.1661, 0.307], ["C", "2i", 0.1273, 0.4837, 0.8713], ["C", "2i", 0.164, 0.3312, 0.2807], ["C", "2i", 0.2112, -0.0049, 0.4054], ["C", "2i", 0.2463, 0.3081, 0.9547], ["C", "2i", 0.2446, 0.6252, 0.2243], ["C", "2i", 0.3611, 0.4472, 0.3174], ["C", "2i", 0.4036, 0.5985, 0.2881], ["O", "2i", 0.0726, 0.9398, 0.7309], ["O", "2i", 0.083, 0.3404, 0.8965], ["O", "2i", 0.1413, 0.371, 0.5942], ["O", "2i", 0.2521, 0.1505, 0.3754], ["O", "2i", 0.2958, 0.594, 0.8979], ["O", "2i", 0.4144, 0.2828, 0.6841], ["Cl", "2i", 0.2897, 0.7364, 0.5833], ["Cl", "2i", 0.3174, 0.9841, 0.0778]], "relaxed_in": "r²SCAN+rVV10", "starting_structure": "a measured one from the Crystallography Open Database"}, "values": {"r²SCAN_gap_without_the_coupling_eV": 3.33, "r²SCAN_gap_with_the_coupling_eV": 3.32, "valence_top_at": "near k = (0.46, −0.13, 0.12)", "conduction_bottom_at": "zone-boundary point k = (0, 0.5, 0)", "valence_spin_splitting_meV": 0, "valence_spin_splitting_coefficient_α_eV_Å": 0, "conduction_spin_splitting_meV": 0, "conduction_spin_splitting_coefficient_α_eV_Å": 0}, "ground_state": {"method": "r²SCAN+rVV10", "program": "dft", "energy_above_hull_meV_per_atom": 185, "magnetic_order": "none"}, "notes_on_the_results": {"notes": ["Without the coupling, neither edge is a threefold level that lies clear of the other bands, so no split-off energy is given.", "The remaining notes are on the crystal's structure and ground state.", "Its volume ends 7% smaller than in the measured structure from which it began. The calculation leaves out thermal and zero-point expansion."]}, "run_times": {"this_property": ["r²SCAN single point, 2 runs (60 atoms): 13 s (18 k-points) and 83 s (75 k-points) on 16 vCPUs (Intel Xeon).", "r²SCAN single point with band energies, 3 runs (60 atoms, 18 k-points): from 34 s (bands at 46 k-points) to 69 s (bands at 30 k-points) on 16 vCPUs (Intel Xeon), summing to 2.8 min.", "r²SCAN+SOC single point with band energies (60 atoms, 18 k-points, with a search for the band edges over many further k-points): 64 s on 16 vCPUs (Intel Xeon).", "Together these used 88 vCPU-minutes."]}}